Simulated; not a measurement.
{"formula": "C20H15BrN2OS", "space_group": "P-1", "property": "effective masses", "method": {"name": "r²SCAN+rVV10 without spin–orbit coupling or phonons, as the bare bands' conductivity masses, averaged over each edge's carriers at 300 K", "program": "The DFT code and BoltzTraP2 26.3.1"}, "notes": ["A carrier's mass is the harmonic mean over directions.", "The distance to the next band is the least at one k-point, among the states within 0.1 eV of the edge.", "A density-of-states mass gives the effective density of states at 300 K, and can lie under the conductivity mass where a band isn't parabolic.", "Values are capped at 50 mₑ. A heavier mass is only rough, and the interpolation's noise can make it far too light.", "Coordinates of k are in the reciprocal axes of the conventional cell.", "The remaining notes are on the crystal's structure and ground state.", "In a crystal of molecules, the gap in r²SCAN+rVV10 was typically 35 to 45% narrower than by G₀W₀ in our tests."], "caution": "Some of these results are doubtful; see the notes after them.", "values": {"electron_mass_mₑ": 13, "electron_masses_by_direction_mₑ": {"at 16° from [1−11]": 5.5, "at 26° from [1−1−1]": 28, "at 8° from [110]": "over 50"}, "electron_density_of_states_mass_mₑ": 10, "effective_density_of_conduction_states_at_300_K_per_cm3": 7.9e+20, "conduction_bottom_at": "near k = (0.28, 0.21, −0.06)", "distance_to_the_next_conduction_band_eV": 0.02, "hole_mass_mₑ": 38, "hole_masses_by_direction_mₑ": {"at 12° from [1−10]": 20, "at 11° from [11−1]": "over 50", "at 4° from [111]": "over 50"}, "hole_density_of_states_mass_mₑ": 10, "effective_density_of_valence_states_at_300_K_per_cm3": 8.1e+20, "valence_top_at": "Γ", "distance_to_the_next_valence_band_eV": 0.11}, "structure": {"cell": {"a": 6.668, "b": 9.818, "c": 13.128, "alpha": 90.18, "beta": 80.49, "gamma": 90.7}, "sites": [["C", "2i", 0.0171, 0.4164, 0.143], ["C", "2i", 0.0409, 0.7193, 0.8634], ["C", "2i", 0.0736, 0.1737, 0.4926], ["C", "2i", 0.0825, 0.1742, 0.2804], ["C", "2i", 0.1024, 0.8402, 0.6533], ["C", "2i", 0.1063, 0.8397, 0.5473], ["C", "2i", 0.1102, 0.4822, 0.8815], ["C", "2i", 0.1842, 0.8951, 0.2121], ["C", "2i", 0.2049, 0.0989, 0.1027], ["C", "2i", 0.2232, 0.7556, 0.895], ["C", "2i", 0.2205, 0.6687, 0.2888], ["C", "2i", 0.2576, 0.1894, 0.4261], ["C", "2i", 0.2629, 0.1906, 0.3197], ["C", "2i", 0.2956, 0.5169, 0.9103], ["C", "2i", 0.3106, 0.7928, 0.2536], ["C", "2i", 0.3511, 0.6532, 0.9179], ["C", "2i", 0.3299, 0.5706, 0.331], ["C", "2i", 0.3769, 0.2774, 0.6934], ["C", "2i", 0.4681, 0.4011, 0.6617], ["C", "2i", 0.4877, 0.1804, 0.7361], ["H", "2i", 0.0694, 0.1696, 0.5753], ["H", "2i", 0.0651, 0.3758, 0.8795], ["H", "2i", 0.0634, 0.648, 0.282], ["H", "2i", 0.1616, 0.4414, 0.1665], ["H", "2i", 0.2409, 0.8528, 0.6855], ["H", "2i", 0.2497, 0.8522, 0.4953], ["H", "2i", 0.2204, 0.2555, 0.6876], ["H", "2i", 0.262, 0.8627, 0.9019], ["H", "2i", 0.26, 0.474, 0.3572], ["H", "2i", 0.3975, 0.2034, 0.457], ["H", "2i", 0.3953, 0.4368, 0.9277], ["H", "2i", 0.4051, 0.2062, 0.2672], ["H", "2i", 0.4255, 0.9559, 0.1002], ["H", "2i", 0.4145, 0.084, 0.7604], ["H", "2i", 0.4942, 0.6809, 0.9419], ["O", "2i", -0.0001, 0.8986, 0.2372], ["N", "2i", 0.0839, 0.1774, 0.171], ["N", "2i", 0.2913, 0.9878, 0.1431], ["S", "2i", 0.2562, 0.1333, 0.9763], ["Br", "2i", 0.3092, 0.536, 0.6115]], "relaxed_in": "r²SCAN+rVV10", "starting_structure": "a measured one from the Crystallography Open Database"}, "ground_state": {"method": "r²SCAN+rVV10", "program": "dft", "energy_above_hull_meV_per_atom": 240, "magnetic_order": "none"}, "notes_on_the_results": {"notes": ["Electrons, whose edge lies at a point near k = (0.28, 0.21, −0.06): 5.50 mₑ at 16° from [1−11], 28.4 at 26° from [1−1−1] and 87 at 8° from [110], with a harmonic mean of 13.1. Their density-of-states mass, with all bands and valleys, is 9.97 mₑ. At the edge's own wavevector, the next band lies 0.22 eV higher. Among the states within 0.1 eV of the edge, that vertical distance falls to about 0.02 eV.", "Holes, whose edge lies at Γ: 20.5 mₑ at 12° from [1−10], 55 at 11° from [11−1] and 81 at 4° from [111], with a harmonic mean of 37.9. Their density-of-states mass, with all bands and valleys, is 10.1 mₑ. At the edge's own wavevector, the next band lies 0.20 eV lower. Among the states within 0.1 eV of the edge, that vertical distance falls to about 0.11 eV.", "HSE06 puts the valence top at zone-boundary point k = (0, 0.5, 0), so the holes' masses may differ from these.", "The remaining notes are on the crystal's structure and ground state.", "Its volume ends 5% smaller than in the measured structure from which it began. The calculation leaves out thermal and zero-point expansion."], "on_the_method": {"known_error": "We have no test on crystals of molecules or on bands as narrow as its electrons' and holes', whose masses depend strongly on the functional, and whose real carriers often hop as small polarons."}}, "run_times": {"this_property": ["r²SCAN+rVV10 single point with band energies, 6 runs (80 atoms, 12 k-points): from 10 s (bands at 7 k-points) to 2.8 min (bands at 320 k-points) on 16 vCPUs (Intel Xeon), summing to 7.0 min.", "BoltzTraP2, band interpolation and Boltzmann transport (80 atoms, 6 bands, 228 irreducible k-points): 3 s on 4 vCPUs (Intel Xeon).", "Together these used 1.9 vCPU-hours."]}}